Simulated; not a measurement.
{"formula": "AlP", "space_group": "F-43m", "property": "core-level binding energy in X-ray photoemission", "of": {"line": "Al 2p3/2"}, "method": {"name": "HSE06 without the valence electrons' spin–orbit coupling, with a core electron taken out of one atom in a supercell of 32 atoms, and the valence electrons relaxed (ΔSCF)", "program": "dft", "known_error": "In our tests without moments, this calculation in HSE06 missed 25 measured lines of B to Ti by 0.45 eV on average, mostly on the low side."}, "notes": ["The hole leaves the supercell charged. The DFT code adds 0.33 eV for its periodic images, with the electrons' permittivity of 7.3 that it gives in r²SCAN.", "Counted from the valence band's top, an energy tells as much of that top as of the atom's charge, and a spectrum that is counted from the Fermi level would lie higher.", "The energies are the calculation's own, with no measured line to set their scale. In the supercell, the DFT code's search for a lower state of the electrons was off. Satellites, vibrations and surfaces are left out.", "The remaining notes are on the crystal's structure and ground state.", "The gap in r²SCAN is typically 20 to 30% too narrow, by our tests."], "values": {"binding_energy_from_the_valence_band_top_eV": 72.29, "counted_from": "the valence band's top"}, "structure": {"cell": {"a": 5.479}, "sites": [["Al", "4a", 0, 0, 0], ["P", "4c", 0.25, 0.25, 0.25]], "relaxed_in": "r²SCAN", "starting_structure": "a measured one from the Crystallography Open Database"}, "ground_state": {"method": "r²SCAN", "program": "dft", "energy_above_hull_meV_per_atom": 0, "magnetic_order": "none"}, "notes_on_the_results": {"notes": ["The same calculation in plain r²SCAN gives 74.07 eV. Part of that difference is the core's own, and alike in all of the element's crystals."]}, "run_times": {"this_property": ["HSE06 single point (2 atoms, 432 k-points): 7 s on 16 vCPUs (AMD EPYC).", "r²SCAN DFPT permittivity and Born charges with their ground state (2 atoms, 432 k-points, 432-point k-mesh for the density and further k-points of its own for the field's response): 4 s on 4 vCPUs (AMD EPYC).", "pydefect, image-charge correction: 2 s on 4 vCPUs (AMD EPYC).", "HSE06 ΔSCF core-level binding energy from a ground state and a spin-polarised core-hole run (32 atoms, 3×3×3 k-mesh): 2.5 min on 16 vCPUs (AMD EPYC).", "r²SCAN single point (2 atoms, 432 k-points): 3 s on 4 vCPUs (AMD EPYC).", "r²SCAN ΔSCF core-level binding energy from a ground state and a spin-polarised core-hole run (32 atoms, 3×3×3 k-mesh): 17 s on 16 vCPUs (AMD EPYC).", "Together these used 47 vCPU-minutes."]}}